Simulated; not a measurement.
{"material": "CaAl₂ on BeTe(001)", "family": "metallic compounds on III–V and II–VI semiconductors", "design": {"semiconductor": "BeTe", "face": "(001)", "contact": "CaAl2"}, "name": "CaAl₂ on BeTe(001)", "semiconductor": "BeTe", "semiconductor_face": "(001)", "contact": "CaAl2", "contact_structure": "relaxed from COD 1010450", "contact_space_group": "Fd-3m", "spin": "none, so any magnetic order is left out", "terminating_element": null, "segregated_element": null, "method": "Periodic cells of alternating semiconductor and contact, each with two interfaces and its own orientation of the contact, which takes the strain. The learned potential PET-MAD chose each cell's endings and arrangement. Our DFT code then relaxed all but the semiconductor's middle in r²SCAN (PAW, 480 eV). A barrier joins r²SCAN's Fermi level to the bulk's HSE06 band edges through the electrostatic potential in that middle, with spin–orbit coupling in the valence edge. It and the interface energy are means of the cell's two interfaces. The interface energy is against the bulk semiconductor and the strained contact, whose strain energy is the learned potential's, at the chemical potentials given, which are in the middle of any range that is left free, and against the pure element for any added atoms. That with no reservoir has each cell at the potentials that favour it least, of those that the two crystals allow. A relaxation has settled once its forces are under 0.12 eV/Å and the next step promises under 0.03 eV, or once they are under 0.35 eV/Å and two steps have gained under 0.03 eV.", "check_against_measurements": {"summary": "This method failed its comparison with measurements on such contacts. Against 47 published barriers of cleanly laid contacts on III–V crystals, nearly all pure metals and two on an antimony-covered face, it was 0.30 eV off (root mean square), and 0.19 eV too low on average. The difference between two contacts on one crystal was 0.22 eV off, which is worse than the 0.17 eV of predicting none, though the difference between two semiconductors under one metal did beat that. These compounds, the ordered alloys and interface energies are unchecked. So these values are this method's, and aren't known to be a real contact's.", "properties": {}}, "notes": ["every interface is clean and at 0 K; the search lets the outer 3 to 4 Å of each crystal mix, which for a reactive metal can take up most or all of the contact, as that may be only 11 Å thick", "the search is short and can miss the lowest arrangement, and the barriers have no image lowering or band bending", "the k-mesh is shifted to leave out the zone's centre, so states at a band's very edge aren't sampled; a negative barrier means that the Fermi level lies in the band, and its size is rough", "VASP supplied the band edges' small steps from the k-mesh to the true extrema, and the spin–orbit shift", "the comparison with measurements above has no II–VI crystal; in a separate one, electron barriers on ZnS, ZnTe and CdTe were nearly 0.4 eV too low"], "caution": "Some of these results are doubtful; see the notes after them.", "electron_barrier_eV": 1.25, "hole_barrier_eV": 1.16, "hse06_band_gap_eV": 2.41, "interface_energy_J_per_m2": -0.4, "interface_energy_with_no_reservoir_J_per_m2": 0.18, "values_are": "means over the cells", "cells_without_a_result": 0, "barrier_standard_error_eV": 0.25, "barrier_standard_error_is": "from the difference between a cell's two interfaces", "chemical_potentials_against_the_elements_eV": {"Be": -0.47, "Te": -0.47, "Ca": -0.55, "Al": -0.27}, "cells": [{"contact_face": "(100)", "contact_strains_percent": [0.3, 0.3], "area_angstrom2": 64.1, "formula": "Al24Be32Ca17Te37", "electron_barrier_eV": 1.32, "hole_barrier_eV": 1.08, "interface_energy_J_per_m2": -0.37, "rough_electron_barriers_at_the_semiconductors_upper_and_lower_faces_from_the_field_in_its_middle_eV": [1.04, 1.61], "k_mesh": [4, 4, 1], "largest_force_eV_per_angstrom": 0.061, "relaxation_settled": true, "thickest_mixed_layer_angstrom": 1.2, "contact_atoms": 41, "contact_atoms_over_3.6_angstrom_from_the_semiconductors": 31, "structure_from_the_learned_potential": {"lattice_angstrom": [[8.005, 0.0, 0.0], [0.0, 8.005, 0.0], [0.663, 3.334, 40.51]], "species": ["Al", "Al", "Al", "Al", "Ca", "Ca", "Al", "Al", "Al", "Al", "Te", "Ca", "Ca", "Ca", "Te", "Te", "Te", "Te", "Be", "Be", "Be", "Be", "Te", "Te", "Te", "Te", "Be", "Be", "Be", "Be", "Te", "Te", "Te", "Te", "Be", "Be", "Be", "Be", "Te", "Te", "Te", "Te", "Be", "Be", "Be", "Be", "Te", "Te", "Te", "Te", "Be", "Be", "Be", "Be", "Te", "Te", "Te", "Te", "Be", "Be", "Be", "Be", "Te", "Te", "Te", "Te", "Be", "Be", "Be", "Be", "Te", "Te", "Te", "Te", "Be", "Be", "Be", "Be", "Te", "Te", "Te", "Te", "Ca", "Ca", "Ca", "Ca", "Al", "Al", "Al", "Al", "Ca", "Ca", "Al", "Al", "Al", "Al", "Ca", "Ca", "Al", "Al", "Al", "Al", "Ca", "Ca", "Al", "Al", "Al", "Al", "Ca", "Ca"], "cartesian_positions_angstrom": [[6.33, 3.692, -17.433], [2.267, 7.635, -17.415], [4.313, 5.639, -17.42], [0.32, 1.642, -17.415], [7.373, 6.582, -16.354], [3.324, 2.648, -16.268], [4.32, 7.625, -15.589], [6.349, 1.648, -15.558], [0.312, 3.579, -15.466], [2.371, 5.639, -15.466], [6.253, 7.639, -13.742], [1.892, 7.949, -12.971], [6.066, 4.138, -12.871], [1.949, 4.076, -12.554], [3.969, 1.963, -11.527], [0.016, 1.975, -11.385], [3.967, 6.066, -11.338], [0.048, 6.053, -11.224], [5.981, 1.971, -9.992], [2.021, 2.039, -9.928], [5.969, 6.039, -9.883], [2.05, 5.959, -9.794], [5.988, 3.982, -8.545], [5.99, 0.028, -8.5], [2.021, 0.027, -8.485], [2.02, 3.966, -8.436], [8.008, 0.016, -7.088], [7.985, 3.988, -7.086], [4.004, 0.015, -7.062], [4.027, 3.989, -7.059], [4.01, 6.004, -5.665], [4.011, 2.0, -5.643], [-0.006, 6.004, -5.681], [-0.006, 2.0, -5.658], [6.004, 2.001, -4.245], [6.004, 6.004, -4.245], [2.001, 2.001, -4.245], [2.001, 6.004, -4.245], [6.004, 4.002, -2.83], [6.004, 8.005, -2.83], [2.001, 4.002, -2.83], [2.001, 8.005, -2.83], [0.0, 0.0, -1.415], [0.0, 4.002, -1.415], [4.002, 0.0, -1.415], [4.002, 4.002, -1.415], [0.0, 2.001, 0.0], [0.0, 6.004, 0.0], [4.002, 2.001, 0.0], [4.002, 6.004, 0.0], [2.001, 6.004, 1.415], [2.001, 2.001, 1.415], [6.004, 6.004, 1.415], [6.004, 2.001, 1.415], [2.001, 8.005, 2.83], [2.001, 4.002, 2.83], [6.004, 8.005, 2.83], [6.004, 4.002, 2.83], [4.002, 4.002, 4.245], [4.002, 0.0, 4.245], [8.005, 4.002, 4.245], [8.005, 0.0, 4.245], [4.002, 6.002, 5.673], [4.001, 2.0, 5.668], [-0.002, 6.002, 5.668], [-0.001, 2.0, 5.673], [2.003, 2.003, 7.066], [6.005, 6.006, 7.067], [5.997, 1.999, 7.066], [1.995, 6.001, 7.066], [1.999, -0.002, 8.487], [6.001, 4.001, 8.487], [6.0, -0.002, 8.503], [1.998, 4.001, 8.502], [4.021, 3.99, 9.872], [3.976, 0.014, 9.876], [0.019, 7.992, 9.872], [7.978, 4.016, 9.876], [4.003, 2.001, 11.337], [0.0, 6.003, 11.337], [-0.005, 1.994, 11.43], [3.998, 5.997, 11.43], [1.995, 3.995, 12.464], [5.998, 7.997, 12.463], [1.999, 8.004, 13.376], [6.002, 4.0, 13.381], [4.978, 0.964, 15.209], [0.975, 4.965, 15.21], [6.986, 6.989, 15.208], [2.984, 2.987, 15.208], [7.982, 1.974, 15.952], [3.98, 5.976, 15.952], [4.996, 2.991, 17.044], [6.966, 4.961, 17.047], [0.996, 6.992, 17.042], [2.965, 0.957, 17.046], [1.985, 3.976, 18.131], [5.98, 7.973, 18.129], [2.984, 6.972, 19.048], [4.983, 4.977, 19.046], [6.99, 2.967, 19.05], [0.983, 0.973, 19.035], [3.976, 1.973, 20.079], [7.985, 5.979, 20.075], [2.978, 4.977, 21.129], [4.978, 6.978, 21.122], [6.987, 0.977, 21.089], [0.973, 2.972, 21.087], [5.973, 3.988, 22.046], [1.99, 7.964, 22.069]]}, "structure_relaxed_in_r2scan": {"lattice_angstrom": [[8.005, 0.0, 0.0], [0.0, 8.005, 0.0], [0.689, 3.302, 40.443]], "species": ["Al", "Al", "Al", "Al", "Ca", "Ca", "Al", "Al", "Al", "Al", "Te", "Ca", "Ca", "Ca", "Te", "Te", "Te", "Te", "Be", "Be", "Be", "Be", "Te", "Te", "Te", "Te", "Be", "Be", "Be", "Be", "Te", "Te", "Te", "Te", "Be", "Be", "Be", "Be", "Te", "Te", "Te", "Te", "Be", "Be", "Be", "Be", "Te", "Te", "Te", "Te", "Be", "Be", "Be", "Be", "Te", "Te", "Te", "Te", "Be", "Be", "Be", "Be", "Te", "Te", "Te", "Te", "Be", "Be", "Be", "Be", "Te", "Te", "Te", "Te", "Be", "Be", "Be", "Be", "Te", "Te", "Te", "Te", "Ca", "Ca", "Ca", "Ca", "Al", "Al", "Al", "Al", "Ca", "Ca", "Al", "Al", "Al", "Al", "Ca", "Ca", "Al", "Al", "Al", "Al", "Ca", "Ca", "Al", "Al", "Al", "Al", "Ca", "Ca"], "cartesian_positions_angstrom": [[6.318, 3.732, -17.434], [2.235, 7.651, -17.416], [4.314, 5.642, -17.417], [0.319, 1.64, -17.413], [7.35, 6.61, -16.372], [3.322, 2.658, -16.332], [4.316, 7.662, -15.664], [6.319, 1.655, -15.632], [0.312, 3.608, -15.529], [2.335, 5.641, -15.522], [6.204, 7.664, -13.765], [1.911, 7.923, -13.002], [6.103, 4.147, -12.915], [1.961, 4.074, -12.588], [3.963, 1.976, -11.492], [0.037, 1.976, -11.375], [3.973, 6.051, -11.322], [0.069, 6.033, -11.218], [5.986, 1.97, -9.995], [2.026, 2.048, -9.919], [5.985, 6.031, -9.887], [2.051, 5.94, -9.793], [5.998, 3.98, -8.524], [5.996, 0.024, -8.499], [2.024, 0.018, -8.483], [2.022, 3.966, -8.408], [8.013, 0.012, -7.094], [7.99, 3.988, -7.076], [4.007, 0.011, -7.072], [4.031, 3.987, -7.055], [4.01, 6.007, -5.655], [4.012, 1.995, -5.638], [-0.006, 6.007, -5.668], [-0.006, 1.996, -5.65], [6.004, 2.001, -4.245], [6.004, 6.004, -4.245], [2.001, 2.001, -4.245], [2.001, 6.004, -4.245], [6.004, 4.002, -2.83], [6.004, 8.005, -2.83], [2.001, 4.002, -2.83], [2.001, 8.005, -2.83], [0.0, 0.0, -1.415], [0.0, 4.002, -1.415], [4.002, 0.0, -1.415], [4.002, 4.002, -1.415], [0.0, 2.001, 0.0], [0.0, 6.004, 0.0], [4.002, 2.001, 0.0], [4.002, 6.004, 0.0], [2.001, 6.004, 1.415], [2.001, 2.001, 1.415], [6.004, 6.004, 1.415], [6.004, 2.001, 1.415], [2.001, 8.005, 2.83], [2.001, 4.002, 2.83], [6.004, 8.005, 2.83], [6.004, 4.002, 2.83], [4.002, 4.002, 4.245], [4.002, 0.0, 4.245], [8.005, 4.002, 4.245], [8.005, 0.0, 4.245], [4.0, 6.003, 5.661], [4.001, 2.001, 5.656], [-0.001, 6.003, 5.657], [-0.002, 2.001, 5.662], [2.003, 2.001, 7.073], [6.005, 6.003, 7.072], [5.997, 1.997, 7.075], [1.995, 6.0, 7.075], [1.998, -0.001, 8.485], [6.0, 4.002, 8.483], [5.998, -0.004, 8.491], [1.999, 4.0, 8.491], [4.022, 3.983, 9.897], [3.975, 0.01, 9.898], [0.017, 7.988, 9.895], [7.979, 4.013, 9.894], [3.997, 1.997, 11.35], [-0.004, 6.0, 11.347], [-0.008, 2.0, 11.405], [3.998, 5.996, 11.412], [1.995, 3.996, 12.516], [5.998, 7.996, 12.515], [1.984, 8.001, 13.584], [6.003, 3.995, 13.583], [4.995, 0.944, 15.268], [0.985, 4.931, 15.268], [6.984, 7.023, 15.25], [2.972, 3.011, 15.256], [7.985, 1.973, 16.038], [3.986, 5.976, 16.025], [5.015, 3.003, 17.022], [6.949, 4.958, 17.02], [1.009, 7.003, 17.022], [2.948, 0.951, 17.023], [1.987, 3.978, 18.147], [5.982, 7.969, 18.145], [2.989, 6.965, 19.033], [4.987, 4.977, 19.0], [6.986, 2.965, 19.049], [0.996, 0.961, 19.039], [3.976, 1.974, 20.04], [7.984, 5.978, 20.037], [2.978, 4.984, 21.1], [4.972, 6.978, 21.095], [6.991, 0.979, 21.053], [0.972, 2.972, 21.051], [5.98, 3.983, 21.986], [1.98, 7.975, 22.008]]}}, {"contact_face": "(111)", "contact_strains_percent": [0.3, -3.5], "area_angstrom2": 80.1, "formula": "Al33Be40Ca21Te46", "electron_barrier_eV": 1.17, "hole_barrier_eV": 1.24, "interface_energy_J_per_m2": -0.43, "rough_electron_barriers_at_the_semiconductors_upper_and_lower_faces_from_the_field_in_its_middle_eV": [1.58, 0.76], "k_mesh": [6, 2, 1], "largest_force_eV_per_angstrom": 0.119, "relaxation_settled": true, "thickest_mixed_layer_angstrom": 0.8, "contact_atoms": 54, "contact_atoms_over_3.6_angstrom_from_the_semiconductors": 42, "structure_from_the_learned_potential": {"lattice_angstrom": [[4.002, 4.002, 0.0], [-12.007, 8.005, 0.0], [3.423, -3.366, 40.422]], "species": ["Al", "Al", "Al", "Al", "Al", "Al", "Al", "Al", "Al", "Ca", "Ca", "Ca", "Ca", "Ca", "Te", "Te", "Te", "Te", "Te", "Be", "Be", "Be", "Be", "Be", "Te", "Te", "Te", "Te", "Te", "Be", "Be", "Be", "Be", "Be", "Te", "Te", "Te", "Te", "Te", "Be", "Be", "Be", "Be", "Be", "Te", "Te", "Te", "Te", "Te", "Be", "Be", "Be", "Be", "Be", "Te", "Te", "Te", "Te", "Te", "Be", "Be", "Be", "Be", "Be", "Te", "Te", "Te", "Te", "Te", "Be", "Be", "Be", "Be", "Be", "Te", "Te", "Te", "Te", "Te", "Be", "Be", "Be", "Be", "Be", "Te", "Te", "Te", "Te", "Te", "Be", "Be", "Be", "Be", "Be", "Te", "Te", "Te", "Te", "Te", "Ca", "Ca", "Ca", "Ca", "Te", "Al", "Al", "Al", "Al", "Al", "Al", "Al", "Al", "Al", "Ca", "Ca", "Ca", "Al", "Al", "Al", "Ca", "Ca", "Ca", "Al", "Al", "Al", "Al", "Al", "Al", "Al", "Al", "Al", "Ca", "Ca", "Ca", "Al", "Al", "Al", "Ca", "Ca", "Ca"], "cartesian_positions_angstrom": [[-5.337, 7.308, -15.539], [-10.749, 8.74, -15.525], [0.579, 3.362, -15.576], [-1.373, 1.426, -15.567], [-4.637, 4.629, -15.552], [-2.656, 6.611, -15.537], [-8.021, 8.019, -15.377], [-0.027, 6.011, -15.442], [-6.033, 10.005, -15.353], [-2.019, 4.011, -13.37], [2.034, 3.986, -12.845], [-2.041, 8.031, -12.803], [-9.962, 7.968, -12.646], [-6.03, 8.033, -12.63], [0.005, 6.002, -11.491], [-0.024, 2.044, -11.423], [-3.974, 5.96, -11.398], [-8.022, 10.027, -11.304], [-7.986, 5.991, -11.29], [-2.033, 2.025, -9.928], [-1.954, 5.976, -9.92], [1.933, 2.03, -9.854], [-5.933, 5.977, -9.838], [-6.009, 10.01, -9.802], [-1.996, 3.999, -8.516], [1.987, 4.033, -8.509], [-1.979, 7.97, -8.503], [-10.014, 8.025, -8.481], [-5.99, 7.991, -8.479], [-0.008, 4.008, -7.072], [-3.987, 3.997, -7.07], [3.981, 4.013, -7.064], [-3.978, 7.997, -7.061], [-8.003, 8.007, -7.054], [-0.001, 2.007, -5.673], [-8.002, 6.0, -5.675], [-8.006, 10.011, -5.675], [0.002, 6.002, -5.671], [-3.999, 5.996, -5.673], [-6.004, 10.006, -4.245], [-2.001, 6.004, -4.245], [-6.004, 6.004, -4.245], [2.001, 2.001, -4.245], [-2.001, 2.001, -4.245], [-10.006, 8.005, -2.83], [-2.001, 8.005, -2.83], [-6.004, 8.005, -2.83], [2.001, 4.002, -2.83], [-2.001, 4.002, -2.83], [-4.002, 8.005, -1.415], [0.0, 4.002, -1.415], [-4.002, 4.002, -1.415], [-8.005, 8.005, -1.415], [4.002, 4.002, -1.415], [-8.005, 6.004, 0.0], [0.0, 6.004, 0.0], [-4.002, 6.004, 0.0], [-8.005, 10.006, 0.0], [0.0, 2.001, 0.0], [-2.001, 6.004, 1.415], [2.001, 2.001, 1.415], [-2.001, 2.001, 1.415], [-6.004, 6.004, 1.415], [-6.004, 10.006, 1.415], [-2.001, 8.005, 2.83], [2.001, 4.002, 2.83], [-2.001, 4.002, 2.83], [-6.004, 8.005, 2.83], [-10.006, 8.005, 2.83], [0.0, 4.002, 4.245], [-8.005, 8.005, 4.245], [4.002, 4.002, 4.245], [-4.002, 4.002, 4.245], [-4.002, 8.005, 4.245], [-0.009, 6.015, 5.668], [-8.003, 9.995, 5.665], [-0.009, 2.003, 5.653], [-4.0, 6.002, 5.661], [-7.998, 5.996, 5.662], [-10.021, 9.994, 7.06], [-5.995, 9.974, 7.07], [-5.995, 5.98, 7.072], [-2.006, 2.047, 7.076], [-2.012, 6.019, 7.091], [1.973, 4.018, 8.428], [-10.01, 7.965, 8.471], [-5.958, 7.956, 8.502], [-2.024, 4.051, 8.525], [-6.007, 4.014, 8.537], [3.94, 3.999, 9.818], [-7.976, 7.958, 9.837], [0.026, 4.093, 9.891], [-3.979, 7.962, 9.968], [-4.031, 4.006, 9.975], [-0.041, 2.026, 11.146], [-8.017, 9.925, 11.256], [-8.01, 5.99, 11.456], [-0.011, 6.082, 11.474], [-3.969, 5.999, 11.564], [-10.239, 8.218, 12.7], [-6.054, 8.044, 12.771], [-1.775, 3.788, 12.934], [-5.999, 4.026, 13.305], [2.22, 3.798, 13.525], [-4.169, 6.21, 15.57], [1.104, 4.958, 15.672], [1.795, 2.175, 15.668], [-4.789, 8.87, 15.652], [-0.144, 0.259, 15.678], [-3.533, 3.584, 15.705], [-6.832, 6.835, 15.671], [-1.538, 5.575, 15.714], [-9.491, 7.531, 15.72], [-7.481, 9.526, 17.255], [-6.17, 4.209, 17.305], [-0.86, 2.907, 17.315], [-5.271, 7.317, 17.932], [0.012, 6.035, 18.003], [-10.585, 8.628, 18.017], [-8.374, 6.415, 18.576], [-3.07, 5.114, 18.625], [2.275, 3.77, 18.513], [-3.719, 7.761, 20.33], [-2.397, 2.435, 20.312], [-9.045, 9.101, 20.273], [-6.375, 8.419, 20.294], [-1.062, 7.106, 20.361], [0.276, 1.766, 20.278], [-5.716, 5.762, 20.331], [-0.394, 4.436, 20.318], [-7.056, 11.087, 20.28], [-8.372, 6.419, 22.003], [-3.057, 5.098, 22.079], [2.282, 3.76, 21.97], [-6.149, 4.194, 22.737], [-0.822, 2.86, 22.638], [-7.494, 9.545, 22.617], [-5.281, 7.333, 23.394], [0.079, 5.959, 23.402], [-10.61, 8.653, 23.213]]}, "structure_relaxed_in_r2scan": {"lattice_angstrom": [[4.002, 4.002, 0.0], [-12.007, 8.005, 0.0], [3.416, -3.342, 40.336]], "species": ["Al", "Al", "Al", "Al", "Al", "Al", "Al", "Al", "Al", "Ca", "Ca", "Ca", "Ca", "Ca", "Te", "Te", "Te", "Te", "Te", "Be", "Be", "Be", "Be", "Be", "Te", "Te", "Te", "Te", "Te", "Be", "Be", "Be", "Be", "Be", "Te", "Te", "Te", "Te", "Te", "Be", "Be", "Be", "Be", "Be", "Te", "Te", "Te", "Te", "Te", "Be", "Be", "Be", "Be", "Be", "Te", "Te", "Te", "Te", "Te", "Be", "Be", "Be", "Be", "Be", "Te", "Te", "Te", "Te", "Te", "Be", "Be", "Be", "Be", "Be", "Te", "Te", "Te", "Te", "Te", "Be", "Be", "Be", "Be", "Be", "Te", "Te", "Te", "Te", "Te", "Be", "Be", "Be", "Be", "Be", "Te", "Te", "Te", "Te", "Te", "Ca", "Ca", "Ca", "Ca", "Te", "Al", "Al", "Al", "Al", "Al", "Al", "Al", "Al", "Al", "Ca", "Ca", "Ca", "Al", "Al", "Al", "Ca", "Ca", "Ca", "Al", "Al", "Al", "Al", "Al", "Al", "Al", "Al", "Al", "Ca", "Ca", "Ca", "Al", "Al", "Al", "Ca", "Ca", "Ca"], "cartesian_positions_angstrom": [[-5.325, 7.274, -15.55], [-10.776, 8.778, -15.551], [0.554, 3.364, -15.606], [-1.369, 1.444, -15.596], [-4.637, 4.604, -15.598], [-2.648, 6.615, -15.56], [-8.006, 8.008, -15.415], [-0.028, 6.015, -15.411], [-6.033, 9.997, -15.362], [-2.027, 4.017, -13.481], [2.02, 3.991, -12.925], [-2.026, 8.027, -12.887], [-9.948, 7.95, -12.74], [-6.058, 8.063, -12.717], [0.007, 6.004, -11.442], [-0.012, 2.03, -11.398], [-3.99, 5.981, -11.388], [-8.03, 10.032, -11.286], [-7.983, 5.988, -11.275], [-2.024, 2.021, -9.933], [-1.97, 5.983, -9.935], [1.936, 2.021, -9.858], [-5.942, 5.988, -9.85], [-6.007, 10.009, -9.819], [-1.998, 4.003, -8.503], [1.984, 4.028, -8.485], [-1.98, 7.98, -8.484], [-10.018, 8.019, -8.456], [-5.994, 7.997, -8.455], [-0.011, 4.009, -7.074], [-3.987, 3.997, -7.074], [3.979, 4.009, -7.062], [-3.979, 8.0, -7.063], [-8.006, 8.005, -7.054], [-0.003, 2.008, -5.658], [-8.002, 6.0, -5.656], [-8.007, 10.01, -5.656], [0.001, 6.004, -5.657], [-3.999, 5.998, -5.658], [-6.004, 10.006, -4.245], [-2.001, 6.004, -4.245], [-6.004, 6.004, -4.245], [2.001, 2.001, -4.245], [-2.001, 2.001, -4.245], [-10.006, 8.005, -2.83], [-2.001, 8.005, -2.83], [-6.004, 8.005, -2.83], [2.001, 4.002, -2.83], [-2.001, 4.002, -2.83], [-4.002, 8.005, -1.415], [0.0, 4.002, -1.415], [-4.002, 4.002, -1.415], [-8.005, 8.005, -1.415], [4.002, 4.002, -1.415], [-8.005, 6.004, 0.0], [0.0, 6.004, 0.0], [-4.002, 6.004, 0.0], [-8.005, 10.006, 0.0], [0.0, 2.001, 0.0], [-2.001, 6.004, 1.415], [2.001, 2.001, 1.415], [-2.001, 2.001, 1.415], [-6.004, 6.004, 1.415], [-6.004, 10.006, 1.415], [-2.001, 8.005, 2.83], [2.001, 4.002, 2.83], [-2.001, 4.002, 2.83], [-6.004, 8.005, 2.83], [-10.006, 8.005, 2.83], [0.0, 4.002, 4.245], [-8.005, 8.005, 4.245], [4.002, 4.002, 4.245], [-4.002, 4.002, 4.245], [-4.002, 8.005, 4.245], [-0.006, 6.013, 5.66], [-8.004, 9.998, 5.654], [-0.008, 2.004, 5.646], [-3.998, 6.002, 5.65], [-7.998, 5.998, 5.651], [-10.019, 9.994, 7.067], [-5.996, 9.978, 7.072], [-5.992, 5.982, 7.074], [-2.001, 2.04, 7.083], [-2.01, 6.014, 7.097], [1.98, 4.014, 8.428], [-10.007, 7.969, 8.464], [-5.962, 7.962, 8.484], [-2.021, 4.044, 8.516], [-6.009, 4.014, 8.519], [3.942, 3.989, 9.838], [-7.974, 7.948, 9.851], [0.035, 4.085, 9.901], [-3.981, 7.971, 9.969], [-4.037, 4.01, 9.977], [-0.034, 2.023, 11.148], [-7.995, 9.912, 11.259], [-8.008, 5.992, 11.448], [-0.008, 6.082, 11.446], [-3.973, 6.004, 11.517], [-10.261, 8.256, 12.78], [-6.051, 8.042, 12.834], [-1.738, 3.734, 13.02], [-5.972, 3.986, 13.35], [2.243, 3.756, 13.581], [-4.154, 6.204, 15.593], [1.085, 4.982, 15.698], [1.757, 2.155, 15.691], [-4.775, 8.862, 15.731], [-0.128, 0.272, 15.694], [-3.533, 3.594, 15.751], [-6.836, 6.822, 15.739], [-1.544, 5.577, 15.762], [-9.461, 7.482, 15.743], [-7.504, 9.54, 17.273], [-6.166, 4.204, 17.332], [-0.878, 2.923, 17.314], [-5.273, 7.315, 17.93], [0.033, 6.028, 18.0], [-10.56, 8.6, 18.02], [-8.366, 6.397, 18.604], [-3.063, 5.11, 18.638], [2.294, 3.755, 18.518], [-3.721, 7.765, 20.315], [-2.39, 2.435, 20.273], [-9.042, 9.126, 20.242], [-6.379, 8.417, 20.267], [-1.054, 7.107, 20.346], [0.276, 1.774, 20.233], [-5.72, 5.764, 20.307], [-0.391, 4.436, 20.285], [-7.075, 11.095, 20.239], [-8.394, 6.454, 21.936], [-3.068, 5.114, 22.003], [2.267, 3.783, 21.92], [-6.159, 4.187, 22.686], [-0.825, 2.866, 22.57], [-7.506, 9.566, 22.557], [-5.283, 7.35, 23.336], [0.078, 5.964, 23.324], [-10.609, 8.671, 23.129]]}}], "notes_on_the_results": {"notes": ["in cells 1 and 2 the two interfaces together are rich in the semiconductor's anions, as the search could choose among a face's endings and add atoms; a real contact with fewer to draw on could have another barrier", "a negative interface energy may mean that the two crystals gain by reacting, or may come from where a free chemical potential was put in its range. The barrier is that of the arrangements found, and another search could give a different one", "the search could add or remove atoms at the chemical potentials given, as if from a reservoir, and the interface energy includes what that gained; had the two crystals been their only source, with pure elements left over, the same cells would give 0.18 J/m², or less if those elements reacted in turn"]}, "run_times": ["structure search with the learned potential PET-MAD, 2 runs (110 to 140 atoms): 506 to 702 s each on 16 vCPUs (AMD EPYC).", "r²SCAN relaxation in our DFT code, 2 runs (110 to 140 atoms): 72 to 315 s each on 16 vCPUs (AMD EPYC).", "r²SCAN single point in our DFT code (110 atoms): 363 s on 16 vCPUs (AMD EPYC).", "r²SCAN single point in our DFT code (140 atoms): 283 s on 16 vCPUs (AMD EPYC)."]}